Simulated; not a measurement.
{"series": "Core levels after adsorption of W(NtBu)2(NMe2)2 on bare oxides", "what_changes": "the oxide", "about": "These values are gathered from the members' own records, and the series may have further members that aren't given here. A pair of members is compared in the methods that have both. The methods disagree on it if two put it in opposite orders, each by more than any stated margin, and it's otherwise too close to tell if one is within that margin. Signs are counted likewise. A percentage is null where the mean size is within the margin. Agreement between methods doesn't show that they're right.", "quantities": [{"quantity": "W 4f7/2 binding energy from the clean face's vacuum level, in eV", "methods_and_checks": ["Plane-wave PAW DFT in VASP 6.6.1, as the difference of total energies with and without a core hole, corrected on a surface for the hole's periodic images. Each functional takes the same structure, which r²SCAN+rVV10 in our DFT code relaxed, mostly from a learned potential's proposal. Each element's binding energies are tied to one measured line, so the functionals' agreement on their size shows little, and it's their changes between members that test them. The runs have a frozen core, and on our test molecules r²SCAN's 2p shifts of Al, Si, P and S were on average 6 to 7% larger than all-electron PySCF's, by up to 0.6 eV, and some metals' were off by as large a share or more. A small shift whose initial- and final-state parts nearly cancel can be off by a larger one. A member with unlike atoms of an element gives the sort that its note names. Unless the quantity names an element, that atom can be of another element from one member to the next, as the one that binds comes first. Outside metals each face has its own zero, its vacuum level, so a change of binding energy between faces includes that of their potentials, and spectra wouldn't show it as it stands. Members can differ in their site and coverage, and their own records have the known errors."], "members": [{"member": "bare MgO(100)", "note": "4f7/2 of W in W(NtBu)2(NMe2)2, bonded to 4 N, and to O of the surface; its sort is unchecked against measurements", "r²SCAN": 37.94, "HSE06": 38.09, "PBEsol": 37.65}, {"member": "bare α-Al₂O₃(0001)", "note": "4f7/2 of W in W(NtBu)2(NMe2)2, bonded to 4 N, and to 2 O of the surface; its own record has a doubt; its sort is unchecked against measurements. Its energy was slow to settle, probably as electrons drifted into a level that the hole pulls down, so every functional's value may include some or all of that transfer.", "r²SCAN": 39.79, "HSE06": 40.07, "PBEsol": 39.45}], "agreement": {"margin": 0.1, "all methods": {"on_each_member's_sign": {"agree": 2, "disagree": 0}, "on_each_pair's_order": {"agree": 1, "disagree": 0}}, "HSE06 against r²SCAN": {"on_each_member's_sign": {"agree": 2, "disagree": 0}, "on_each_pair's_order": {"agree": 1, "disagree": 0}, "mean_difference": 0.215, "mean_absolute_difference_as_percent_of_the_mean_size": 0.6, "mean_absolute_difference_in_changes_between_members_as_percent_of_their_mean_size": 7.0}, "PBEsol against r²SCAN": {"on_each_member's_sign": {"agree": 2, "disagree": 0}, "on_each_pair's_order": {"agree": 1, "disagree": 0}, "mean_difference": -0.315, "mean_absolute_difference_as_percent_of_the_mean_size": 0.8, "mean_absolute_difference_in_changes_between_members_as_percent_of_their_mean_size": 2.7}}}, {"quantity": "shift from free W(NtBu)2(NMe2)2's W bonded to 4 N, in eV", "methods_and_checks": ["Plane-wave PAW DFT in VASP 6.6.1, as the difference of total energies with and without a core hole, corrected on a surface for the hole's periodic images. Each functional takes the same structure, which r²SCAN+rVV10 in our DFT code relaxed, mostly from a learned potential's proposal. Each element's binding energies are tied to one measured line, so the functionals' agreement on their size shows little, and it's their changes between members that test them. The runs have a frozen core, and on our test molecules r²SCAN's 2p shifts of Al, Si, P and S were on average 6 to 7% larger than all-electron PySCF's, by up to 0.6 eV, and some metals' were off by as large a share or more. A small shift whose initial- and final-state parts nearly cancel can be off by a larger one. A member with unlike atoms of an element gives the sort that its note names. Unless the quantity names an element, that atom can be of another element from one member to the next, as the one that binds comes first. Outside metals each face has its own zero, its vacuum level, so a change of binding energy between faces includes that of their potentials, and spectra wouldn't show it as it stands. Members can differ in their site and coverage, and their own records have the known errors."], "members": [{"member": "bare MgO(100)", "note": "4f7/2 of W in W(NtBu)2(NMe2)2, bonded to 4 N, and to O of the surface; counted from free W(NtBu)2(NMe2)2's W bonded to 4 N; its sort is unchecked against measurements", "r²SCAN": -0.21, "HSE06": -0.23, "PBEsol": -0.22}, {"member": "bare α-Al₂O₃(0001)", "note": "4f7/2 of W in W(NtBu)2(NMe2)2, bonded to 4 N, and to 2 O of the surface; counted from free W(NtBu)2(NMe2)2's W bonded to 4 N; its own record has a doubt; its sort is unchecked against measurements. Its energy was slow to settle, probably as electrons drifted into a level that the hole pulls down, so every functional's value may include some or all of that transfer.", "r²SCAN": 1.65, "HSE06": 1.76, "PBEsol": 1.58}], "agreement": {"margin": 0.1, "all methods": {"on_each_member's_sign": {"agree": 2, "disagree": 0}, "on_each_pair's_order": {"agree": 1, "disagree": 0}}, "HSE06 against r²SCAN": {"on_each_member's_sign": {"agree": 2, "disagree": 0}, "on_each_pair's_order": {"agree": 1, "disagree": 0}, "mean_difference": 0.045, "mean_absolute_difference_as_percent_of_the_mean_size": 7.0, "mean_absolute_difference_in_changes_between_members_as_percent_of_their_mean_size": 7.0}, "PBEsol against r²SCAN": {"on_each_member's_sign": {"agree": 2, "disagree": 0}, "on_each_pair's_order": {"agree": 1, "disagree": 0}, "mean_difference": -0.04, "mean_absolute_difference_as_percent_of_the_mean_size": 4.3, "mean_absolute_difference_in_changes_between_members_as_percent_of_their_mean_size": 3.2}}}, {"quantity": "N 1s binding energy from the clean face's vacuum level, in eV", "methods_and_checks": ["Plane-wave PAW DFT in VASP 6.6.1, as the difference of total energies with and without a core hole, corrected on a surface for the hole's periodic images. Each functional takes the same structure, which r²SCAN+rVV10 in our DFT code relaxed, mostly from a learned potential's proposal. Each element's binding energies are tied to one measured line, so the functionals' agreement on their size shows little, and it's their changes between members that test them. The runs have a frozen core, and on our test molecules r²SCAN's 2p shifts of Al, Si, P and S were on average 6 to 7% larger than all-electron PySCF's, by up to 0.6 eV, and some metals' were off by as large a share or more. A small shift whose initial- and final-state parts nearly cancel can be off by a larger one. A member with unlike atoms of an element gives the sort that its note names. Unless the quantity names an element, that atom can be of another element from one member to the next, as the one that binds comes first. Outside metals each face has its own zero, its vacuum level, so a change of binding energy between faces includes that of their potentials, and spectra wouldn't show it as it stands. Members can differ in their site and coverage, and their own records have the known errors."], "members": [{"member": "bare MgO(100)", "note": "1s of N in W(NtBu)2(NMe2)2, bonded to 2 C and W, and to Mg of the surface; its sort is unchecked against measurements", "r²SCAN": 402.4, "HSE06": 402.43, "PBEsol": 402.57}, {"member": "bare α-Al₂O₃(0001)", "note": "1s of N in W(NtBu)2(NMe2)2, bonded to 2 C and W, and to Al of the surface; its sort is unchecked against measurements", "r²SCAN": 404.05, "HSE06": 404.15, "PBEsol": 404.22}], "agreement": {"margin": 0.1, "all methods": {"on_each_member's_sign": {"agree": 2, "disagree": 0}, "on_each_pair's_order": {"agree": 1, "disagree": 0}}, "HSE06 against r²SCAN": {"on_each_member's_sign": {"agree": 2, "disagree": 0}, "on_each_pair's_order": {"agree": 1, "disagree": 0}, "mean_difference": 0.065, "mean_absolute_difference_as_percent_of_the_mean_size": 0.0, "mean_absolute_difference_in_changes_between_members_as_percent_of_their_mean_size": 4.2}, "PBEsol against r²SCAN": {"on_each_member's_sign": {"agree": 2, "disagree": 0}, "on_each_pair's_order": {"agree": 1, "disagree": 0}, "mean_difference": 0.17, "mean_absolute_difference_as_percent_of_the_mean_size": 0.0, "mean_absolute_difference_in_changes_between_members_as_percent_of_their_mean_size": 0.0}}}, {"quantity": "shift from free W(NtBu)2(NMe2)2's N bonded to 2 C and W, in eV", "methods_and_checks": ["Plane-wave PAW DFT in VASP 6.6.1, as the difference of total energies with and without a core hole, corrected on a surface for the hole's periodic images. Each functional takes the same structure, which r²SCAN+rVV10 in our DFT code relaxed, mostly from a learned potential's proposal. Each element's binding energies are tied to one measured line, so the functionals' agreement on their size shows little, and it's their changes between members that test them. The runs have a frozen core, and on our test molecules r²SCAN's 2p shifts of Al, Si, P and S were on average 6 to 7% larger than all-electron PySCF's, by up to 0.6 eV, and some metals' were off by as large a share or more. A small shift whose initial- and final-state parts nearly cancel can be off by a larger one. A member with unlike atoms of an element gives the sort that its note names. Unless the quantity names an element, that atom can be of another element from one member to the next, as the one that binds comes first. Outside metals each face has its own zero, its vacuum level, so a change of binding energy between faces includes that of their potentials, and spectra wouldn't show it as it stands. Members can differ in their site and coverage, and their own records have the known errors."], "members": [{"member": "bare MgO(100)", "note": "1s of N in W(NtBu)2(NMe2)2, bonded to 2 C and W, and to Mg of the surface; counted from free W(NtBu)2(NMe2)2's N bonded to 2 C and W; its sort is unchecked against measurements", "r²SCAN": -0.93, "HSE06": -0.95, "PBEsol": -0.93}, {"member": "bare α-Al₂O₃(0001)", "note": "1s of N in W(NtBu)2(NMe2)2, bonded to 2 C and W, and to Al of the surface; counted from free W(NtBu)2(NMe2)2's N bonded to 2 C and W; its sort is unchecked against measurements", "r²SCAN": 0.73, "HSE06": 0.77, "PBEsol": 0.72}], "agreement": {"margin": 0.1, "all methods": {"on_each_member's_sign": {"agree": 2, "disagree": 0}, "on_each_pair's_order": {"agree": 1, "disagree": 0}}, "HSE06 against r²SCAN": {"on_each_member's_sign": {"agree": 2, "disagree": 0}, "on_each_pair's_order": {"agree": 1, "disagree": 0}, "mean_difference": 0.01, "mean_absolute_difference_as_percent_of_the_mean_size": 3.6, "mean_absolute_difference_in_changes_between_members_as_percent_of_their_mean_size": 3.6}, "PBEsol against r²SCAN": {"on_each_member's_sign": {"agree": 2, "disagree": 0}, "on_each_pair's_order": {"agree": 1, "disagree": 0}, "mean_difference": -0.005, "mean_absolute_difference_as_percent_of_the_mean_size": 0.6, "mean_absolute_difference_in_changes_between_members_as_percent_of_their_mean_size": 0.6}}}, {"quantity": "C 1s binding energy from the clean face's vacuum level, in eV", "methods_and_checks": ["Plane-wave PAW DFT in VASP 6.6.1, as the difference of total energies with and without a core hole, corrected on a surface for the hole's periodic images. Each functional takes the same structure, which r²SCAN+rVV10 in our DFT code relaxed, mostly from a learned potential's proposal. Each element's binding energies are tied to one measured line, so the functionals' agreement on their size shows little, and it's their changes between members that test them. The runs have a frozen core, and on our test molecules r²SCAN's 2p shifts of Al, Si, P and S were on average 6 to 7% larger than all-electron PySCF's, by up to 0.6 eV, and some metals' were off by as large a share or more. A small shift whose initial- and final-state parts nearly cancel can be off by a larger one. A member with unlike atoms of an element gives the sort that its note names. Unless the quantity names an element, that atom can be of another element from one member to the next, as the one that binds comes first. Outside metals each face has its own zero, its vacuum level, so a change of binding energy between faces includes that of their potentials, and spectra wouldn't show it as it stands. Members can differ in their site and coverage, and their own records have the known errors."], "members": [{"member": "bare MgO(100)", "note": "1s of C in W(NtBu)2(NMe2)2, bonded to 3 H and N; its sort is unchecked against measurements", "r²SCAN": 289.79, "HSE06": 289.79, "PBEsol": 289.75}, {"member": "bare α-Al₂O₃(0001)", "note": "1s of C in W(NtBu)2(NMe2)2, bonded to 3 H and N; its sort is unchecked against measurements", "r²SCAN": 290.84, "HSE06": 290.88, "PBEsol": 290.78}], "agreement": {"margin": 0.1, "all methods": {"on_each_member's_sign": {"agree": 2, "disagree": 0}, "on_each_pair's_order": {"agree": 1, "disagree": 0}}, "HSE06 against r²SCAN": {"on_each_member's_sign": {"agree": 2, "disagree": 0}, "on_each_pair's_order": {"agree": 1, "disagree": 0}, "mean_difference": 0.02, "mean_absolute_difference_as_percent_of_the_mean_size": 0.0, "mean_absolute_difference_in_changes_between_members_as_percent_of_their_mean_size": 3.8}, "PBEsol against r²SCAN": {"on_each_member's_sign": {"agree": 2, "disagree": 0}, "on_each_pair's_order": {"agree": 1, "disagree": 0}, "mean_difference": -0.05, "mean_absolute_difference_as_percent_of_the_mean_size": 0.0, "mean_absolute_difference_in_changes_between_members_as_percent_of_their_mean_size": 1.9}}}, {"quantity": "shift from free W(NtBu)2(NMe2)2's C bonded to 3 H and N, in eV", "methods_and_checks": ["Plane-wave PAW DFT in VASP 6.6.1, as the difference of total energies with and without a core hole, corrected on a surface for the hole's periodic images. Each functional takes the same structure, which r²SCAN+rVV10 in our DFT code relaxed, mostly from a learned potential's proposal. Each element's binding energies are tied to one measured line, so the functionals' agreement on their size shows little, and it's their changes between members that test them. The runs have a frozen core, and on our test molecules r²SCAN's 2p shifts of Al, Si, P and S were on average 6 to 7% larger than all-electron PySCF's, by up to 0.6 eV, and some metals' were off by as large a share or more. A small shift whose initial- and final-state parts nearly cancel can be off by a larger one. A member with unlike atoms of an element gives the sort that its note names. Unless the quantity names an element, that atom can be of another element from one member to the next, as the one that binds comes first. Outside metals each face has its own zero, its vacuum level, so a change of binding energy between faces includes that of their potentials, and spectra wouldn't show it as it stands. Members can differ in their site and coverage, and their own records have the known errors."], "members": [{"member": "bare MgO(100)", "note": "1s of C in W(NtBu)2(NMe2)2, bonded to 3 H and N; counted from free W(NtBu)2(NMe2)2's C bonded to 3 H and N; its sort is unchecked against measurements", "r²SCAN": -1.07, "HSE06": -1.1, "PBEsol": -1.08}, {"member": "bare α-Al₂O₃(0001)", "note": "1s of C in W(NtBu)2(NMe2)2, bonded to 3 H and N; counted from free W(NtBu)2(NMe2)2's C bonded to 3 H and N; its sort is unchecked against measurements", "r²SCAN": -0.03, "HSE06": -0.01, "PBEsol": -0.05}], "agreement": {"margin": 0.1, "all methods": {"on_each_member's_sign": {"agree": 1, "disagree": 0, "too_close_to_tell": 1}, "on_each_pair's_order": {"agree": 1, "disagree": 0}}, "HSE06 against r²SCAN": {"on_each_member's_sign": {"agree": 1, "disagree": 0, "too_close_to_tell": 1}, "on_each_pair's_order": {"agree": 1, "disagree": 0}, "mean_difference": -0.005, "mean_absolute_difference_as_percent_of_the_mean_size": 4.5, "mean_absolute_difference_in_changes_between_members_as_percent_of_their_mean_size": 4.8}, "PBEsol against r²SCAN": {"on_each_member's_sign": {"agree": 1, "disagree": 0, "too_close_to_tell": 1}, "on_each_pair's_order": {"agree": 1, "disagree": 0}, "mean_difference": -0.015, "mean_absolute_difference_as_percent_of_the_mean_size": 2.7, "mean_absolute_difference_in_changes_between_members_as_percent_of_their_mean_size": 1.0}}}, {"quantity": "shift from free W(NtBu)2(NMe2)2's N bonded to C and W, in eV", "methods_and_checks": ["Plane-wave PAW DFT in VASP 6.6.1, as the difference of total energies with and without a core hole, corrected on a surface for the hole's periodic images. Each functional takes the same structure, which r²SCAN+rVV10 in our DFT code relaxed, mostly from a learned potential's proposal. Each element's binding energies are tied to one measured line, so the functionals' agreement on their size shows little, and it's their changes between members that test them. The runs have a frozen core, and on our test molecules r²SCAN's 2p shifts of Al, Si, P and S were on average 6 to 7% larger than all-electron PySCF's, by up to 0.6 eV, and some metals' were off by as large a share or more. A small shift whose initial- and final-state parts nearly cancel can be off by a larger one. A member with unlike atoms of an element gives the sort that its note names. Unless the quantity names an element, that atom can be of another element from one member to the next, as the one that binds comes first. Outside metals each face has its own zero, its vacuum level, so a change of binding energy between faces includes that of their potentials, and spectra wouldn't show it as it stands. Members can differ in their site and coverage, and their own records have the known errors."], "members": [{"member": "bare MgO(100)", "note": "1s of N in W(NtBu)2(NMe2)2, bonded to C and W, and to Mg of the surface; counted from free W(NtBu)2(NMe2)2's N bonded to C and W; its sort is unchecked against measurements", "r²SCAN": -0.11, "HSE06": -0.12, "PBEsol": -0.12}, {"member": "bare α-Al₂O₃(0001)", "note": "1s of N in W(NtBu)2(NMe2)2, bonded to C and W, and to Al of the surface; counted from free W(NtBu)2(NMe2)2's N bonded to C and W; its sort is unchecked against measurements", "r²SCAN": 0.77, "HSE06": 0.83, "PBEsol": 0.74}], "agreement": {"margin": 0.1, "all methods": {"on_each_member's_sign": {"agree": 2, "disagree": 0}, "on_each_pair's_order": {"agree": 1, "disagree": 0}}, "HSE06 against r²SCAN": {"on_each_member's_sign": {"agree": 2, "disagree": 0}, "on_each_pair's_order": {"agree": 1, "disagree": 0}, "mean_difference": 0.025, "mean_absolute_difference_as_percent_of_the_mean_size": 8.0, "mean_absolute_difference_in_changes_between_members_as_percent_of_their_mean_size": 8.0}, "PBEsol against r²SCAN": {"on_each_member's_sign": {"agree": 2, "disagree": 0}, "on_each_pair's_order": {"agree": 1, "disagree": 0}, "mean_difference": -0.02, "mean_absolute_difference_as_percent_of_the_mean_size": 4.5, "mean_absolute_difference_in_changes_between_members_as_percent_of_their_mean_size": 2.3}}}, {"quantity": "shift from free W(NtBu)2(NMe2)2's C bonded to N and 3 C, in eV", "methods_and_checks": ["Plane-wave PAW DFT in VASP 6.6.1, as the difference of total energies with and without a core hole, corrected on a surface for the hole's periodic images. Each functional takes the same structure, which r²SCAN+rVV10 in our DFT code relaxed, mostly from a learned potential's proposal. Each element's binding energies are tied to one measured line, so the functionals' agreement on their size shows little, and it's their changes between members that test them. The runs have a frozen core, and on our test molecules r²SCAN's 2p shifts of Al, Si, P and S were on average 6 to 7% larger than all-electron PySCF's, by up to 0.6 eV, and some metals' were off by as large a share or more. A small shift whose initial- and final-state parts nearly cancel can be off by a larger one. A member with unlike atoms of an element gives the sort that its note names. Unless the quantity names an element, that atom can be of another element from one member to the next, as the one that binds comes first. Outside metals each face has its own zero, its vacuum level, so a change of binding energy between faces includes that of their potentials, and spectra wouldn't show it as it stands. Members can differ in their site and coverage, and their own records have the known errors."], "members": [{"member": "bare MgO(100)", "note": "1s of C in W(NtBu)2(NMe2)2, bonded to N and 3 C; counted from free W(NtBu)2(NMe2)2's C bonded to N and 3 C; its sort is unchecked against measurements", "r²SCAN": -0.27, "HSE06": -0.28, "PBEsol": -0.29}, {"member": "bare α-Al₂O₃(0001)", "note": "1s of C in W(NtBu)2(NMe2)2, bonded to N and 3 C; the mean of 1 at 0.29 and 1 at 1.28 in r²SCAN; counted from free W(NtBu)2(NMe2)2's C bonded to N and 3 C; its sort is unchecked against measurements", "r²SCAN": 0.79, "HSE06": 0.82, "PBEsol": 0.74}], "agreement": {"margin": 0.1, "all methods": {"on_each_member's_sign": {"agree": 2, "disagree": 0}, "on_each_pair's_order": {"agree": 1, "disagree": 0}}, "HSE06 against r²SCAN": {"on_each_member's_sign": {"agree": 2, "disagree": 0}, "on_each_pair's_order": {"agree": 1, "disagree": 0}, "mean_difference": 0.01, "mean_absolute_difference_as_percent_of_the_mean_size": 3.8, "mean_absolute_difference_in_changes_between_members_as_percent_of_their_mean_size": 3.8}, "PBEsol against r²SCAN": {"on_each_member's_sign": {"agree": 2, "disagree": 0}, "on_each_pair's_order": {"agree": 1, "disagree": 0}, "mean_difference": -0.035, "mean_absolute_difference_as_percent_of_the_mean_size": 6.6, "mean_absolute_difference_in_changes_between_members_as_percent_of_their_mean_size": 2.8}}}, {"quantity": "shift from free W(NtBu)2(NMe2)2's C bonded to 3 H and C, in eV", "methods_and_checks": ["Plane-wave PAW DFT in VASP 6.6.1, as the difference of total energies with and without a core hole, corrected on a surface for the hole's periodic images. Each functional takes the same structure, which r²SCAN+rVV10 in our DFT code relaxed, mostly from a learned potential's proposal. Each element's binding energies are tied to one measured line, so the functionals' agreement on their size shows little, and it's their changes between members that test them. The runs have a frozen core, and on our test molecules r²SCAN's 2p shifts of Al, Si, P and S were on average 6 to 7% larger than all-electron PySCF's, by up to 0.6 eV, and some metals' were off by as large a share or more. A small shift whose initial- and final-state parts nearly cancel can be off by a larger one. A member with unlike atoms of an element gives the sort that its note names. Unless the quantity names an element, that atom can be of another element from one member to the next, as the one that binds comes first. Outside metals each face has its own zero, its vacuum level, so a change of binding energy between faces includes that of their potentials, and spectra wouldn't show it as it stands. Members can differ in their site and coverage, and their own records have the known errors."], "members": [{"member": "bare MgO(100)", "note": "1s of C in W(NtBu)2(NMe2)2, bonded to 3 H and C; counted from free W(NtBu)2(NMe2)2's C bonded to 3 H and C; its sort is unchecked against measurements", "r²SCAN": -0.63, "HSE06": -0.65, "PBEsol": -0.67}, {"member": "bare α-Al₂O₃(0001)", "note": "1s of C in W(NtBu)2(NMe2)2, bonded to 3 H and C; the mean of 3 at 0.29 and 3 at 0.88 in r²SCAN; counted from free W(NtBu)2(NMe2)2's C bonded to 3 H and C; its sort is unchecked against measurements", "r²SCAN": 0.59, "HSE06": 0.62, "PBEsol": 0.55}], "agreement": {"margin": 0.1, "all methods": {"on_each_member's_sign": {"agree": 2, "disagree": 0}, "on_each_pair's_order": {"agree": 1, "disagree": 0}}, "HSE06 against r²SCAN": {"on_each_member's_sign": {"agree": 2, "disagree": 0}, "on_each_pair's_order": {"agree": 1, "disagree": 0}, "mean_difference": 0.005, "mean_absolute_difference_as_percent_of_the_mean_size": 4.1, "mean_absolute_difference_in_changes_between_members_as_percent_of_their_mean_size": 4.1}, "PBEsol against r²SCAN": {"on_each_member's_sign": {"agree": 2, "disagree": 0}, "on_each_pair's_order": {"agree": 1, "disagree": 0}, "mean_difference": -0.04, "mean_absolute_difference_as_percent_of_the_mean_size": 6.6, "mean_absolute_difference_in_changes_between_members_as_percent_of_their_mean_size": 0.0}}}, {"quantity": "shift from the substrate's own line, of a surface atom that the species has changed, in eV", "methods_and_checks": ["Plane-wave PAW DFT in VASP 6.6.1, as the difference of total energies with and without a core hole, corrected on a surface for the hole's periodic images. Each functional takes the same structure, which r²SCAN+rVV10 in our DFT code relaxed, mostly from a learned potential's proposal. Each element's binding energies are tied to one measured line, so the functionals' agreement on their size shows little, and it's their changes between members that test them. The runs have a frozen core, and on our test molecules r²SCAN's 2p shifts of Al, Si, P and S were on average 6 to 7% larger than all-electron PySCF's, by up to 0.6 eV, and some metals' were off by as large a share or more. A small shift whose initial- and final-state parts nearly cancel can be off by a larger one. A member with unlike atoms of an element gives the sort that its note names. Unless the quantity names an element, that atom can be of another element from one member to the next, as the one that binds comes first. Outside metals each face has its own zero, its vacuum level, so a change of binding energy between faces includes that of their potentials, and spectra wouldn't show it as it stands. Members can differ in their site and coverage, and their own records have the known errors."], "members": [{"member": "bare MgO(100)", "note": "2p3/2 of surface Mg bonded to 5 O, and to N of the species; the mean of 2 at 0.16 and 1 at 0.63 in r²SCAN; its sort is unchecked against measurements", "r²SCAN": 0.32, "HSE06": 0.37, "PBEsol": 0.3}, {"member": "bare α-Al₂O₃(0001)", "note": "1s of surface O bonded to 3 Al, and to W of the species; the mean of 1 at -0.07 and 1 at 0.30 in r²SCAN; its sort is unchecked against measurements", "r²SCAN": 0.11, "HSE06": 0.17, "PBEsol": 0.11}], "agreement": {"margin": 0.1, "all methods": {"on_each_member's_sign": {"agree": 2, "disagree": 0}, "on_each_pair's_order": {"agree": 1, "disagree": 0}}, "HSE06 against r²SCAN": {"on_each_member's_sign": {"agree": 2, "disagree": 0}, "on_each_pair's_order": {"agree": 1, "disagree": 0}, "mean_difference": 0.055, "mean_absolute_difference_as_percent_of_the_mean_size": 25.6, "mean_absolute_difference_in_changes_between_members_as_percent_of_their_mean_size": 4.8}, "PBEsol against r²SCAN": {"on_each_member's_sign": {"agree": 2, "disagree": 0}, "on_each_pair's_order": {"agree": 1, "disagree": 0}, "mean_difference": -0.01, "mean_absolute_difference_as_percent_of_the_mean_size": 4.7, "mean_absolute_difference_in_changes_between_members_as_percent_of_their_mean_size": 9.5}}}]}